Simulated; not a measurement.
{"formula": "Nb12AlSn3", "space_group": "Pmmm", "property": "orbital make-up of the electronic states", "method": {"name": "r²SCAN, with Löwdin's projections of the states", "program": "our DFT code", "known_error": "In our tests on 61 crystals, our DFT code and VASP agreed within 0.05 eV on a centre and 1 point on a share nine times in ten, but another choice of orbitals often changes a share by 10 to 60% of itself, and typically moves a centre by 0.1 eV, or by 0.3 for an early metal's d and 0.7 for a metal's p."}, "notes": ["Our DFT code projects the states on free atoms' orbitals, made orthogonal by Löwdin's method, and our own script averages over energy, so counts and shares are approximate.", "A shell's centre is the mean energy of the middle 80% of its filled states, over all its element's atoms, and its marks are the means around their 10% and 90% points. Its count includes its share of the bonds, so a formally empty shell has one too.", "Energies are from the Fermi level, and states are counted down to −17 eV. A shell may have gaps between its marks, so its centre is a mean and needn't be a level. Weight in a distant band can pull a mark far out, and the centre too.", "Densities of states are of both spins, and are converged to about 5%, except beside narrow peaks and in dips. Those at the Fermi level are averaged over about 0.1 eV, so beside a steep edge they take in its tail.", "The rest of the states lies in shells that aren't named, such as most elements' outer s, or in no orbital, as between the atoms. Most metals' empty p shells aren't projected on, so their neighbours' counts and shares take in part of that weight.", "These states are calculated without spin–orbit coupling, which would split Sn 5p."], "structure": {"cell": {"a": 5.266, "b": 5.277, "c": 10.566}, "sites": [["Nb", "2i", 0.2625, 0, 0], ["Nb", "2j", 0.246, 0, 0.5], ["Nb", "2r", 0, 0.5, 0.1199], ["Nb", "2r", 0, 0.5, 0.3737], ["Nb", "4v", 0.5, 0.2562, 0.2431], ["Al", "1f", 0.5, 0.5, 0], ["Sn", "1h", 0.5, 0.5, 0.5], ["Sn", "2q", 0, 0, 0.2495]], "relaxed_in": "r²SCAN", "starting_structure": "a calculated one from the Alexandria database"}, "values": {"filled_shells": {"Nb 4d": {"electrons_per_atom": 4.3, "centre_eV": -1.79, "lower_mark_eV": -4.0, "upper_mark_eV": -0.3}, "Al 3p": {"electrons_per_atom": 2.2, "centre_eV": -2.41, "lower_mark_eV": -4.2, "upper_mark_eV": -0.7}, "Sn 5s": {"electrons_per_atom": 1.2, "centre_eV": -8.34, "lower_mark_eV": -8.9, "upper_mark_eV": -5.6}, "Sn 5p": {"electrons_per_atom": 2.8, "centre_eV": -3.18, "lower_mark_eV": -4.6, "upper_mark_eV": -1.0}}, "states_at_the_fermi_level_per_eV_per_atom": 1.4, "mean_states_per_eV_per_atom_in_ranges_from_the_fermi_level": {"−1.5 to 0 eV": 1.01, "−0.3 to 0 eV": 1.33, "0 to 0.3 eV": 1.02, "0 to 1.5 eV": 0.54}, "shares_at_the_fermi_level_percent": {"Nb 4d": 83, "Sn 5p": 5, "Al 3p": 2, "the rest": 9}, "states_at_the_fermi_level_per_eV_per_atom_of_its_element": {"Nb 4d": 1.56, "Al 3p": 0.53, "Sn 5s": 0.036, "Sn 5p": 0.36}}, "ground_state": {"method": "r²SCAN", "program": "our DFT code", "energy_above_hull_meV_per_atom": 11, "magnetic_order": "none"}, "notes_on_the_results": {"notes": ["Within 1.5 eV of the Fermi level the density of states, per eV and atom and averaged over about 0.1 eV, is highest (1.49) at −0.55 eV. It stays above half of that from −0.78 to +0.23 eV. Within 1.5 eV of the Fermi level it is lowest (0.28) at +0.50 eV."]}, "run_times": {"this_property": ["Our DFT code, r²SCAN single point with density of states (16 atoms, 196 k-points, 1,183-point k-mesh for the density of states): 38 s on 16 vCPUs (AMD EPYC)."]}}